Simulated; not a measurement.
{"subject": "Segregation of S to the coincidence interface of Rh(111) with bcc Ta(110)", "series": ["Guests at the coincidence interface of Rh(111) with bcc Ta(110), in which the guest changes", "S at the interfaces of Rh (fcc), in which the other material or the faces that meet changes"], "method": "Plane-wave PAW r²SCAN, at a cutoff of 450 eV, with no spin–orbit coupling, zero-point energy or entropy. The periodic cell has 124 sites and one guest for every 0.75 nm² of the interface, 8.1 Å from its images. Its size is fixed, and its second interface, whose atoms are held, is 15.5 Å away across the Rh. The learned potential PET-MAD proposed forms at the interface from 72 starts. r²SCAN relaxed 9 of those forms, mostly the likeliest to be lowest. The perfect crystal, in a cell of 108 sites, was searched likewise. The starts had the guest both on sites and in holes, and an atom that it replaces goes to the perfect crystal. A guest beside a vacancy wasn't tried, and a large one may lie lower there. Nor was it tried on the sites of the Ta or inside that, where it may lie lower. Relaxations ran to 0.015 eV/Å, looser than the program's default, on 5 k-points with a Gaussian smearing of 0.25 eV. Each energy is a single point on 32 k-points, at a smearing of 0.15 eV, with a search for lower electronic states, extrapolated to no smearing. In those the program solves a few k-points and interpolates to the rest, which isn't its default, and the search's trials take a coarser mesh. The other cells' meshes are about as dense. The other methods are such single points on r²SCAN's lowest structures, scaled to their own volume of Rh: PBEsol (360 eV, lengths × 0.9943) and RPBE (360 eV, lengths × 1.0142). Neighbours are an element's atoms up to 1.25 times as far as its nearest. A segregation energy is a form's energy less that of the guest's lowest form in the perfect crystal, so a negative one means that the interface binds it. Whether the guest would dissolve or precipitate isn't tested.", "known_errors": "In our tests on 6 cases at interfaces, twice the area moved the lowest segregation energy by 0.04 eV on average (8% of the mean size, and at most 0.11 eV), and the change in the work of separation by 0.07 eV on average (8% of the mean size, and at most 0.18 eV). Harder searches on other potentials found a form over 0.05 eV lower, in the bulk or at the interface, in none of 20 random cases, and on the faces in 4 of 20. None of those tests had a compound wire or SiO2. ", "lab_check": "Too few measurements could be compared to pass or fail our segregation energies at interfaces. Against the only one, a loosely measured enthalpy at Al's interface with Al₂O₃, r²SCAN bound the guest too weakly, by 57% of the measured size.", "clean_interface": {"method": "r²SCAN", "surface_cells_of_wire_and_partner": [6, 5], "angle_between_their_shortest_lattice_vectors_deg": 19.5, "wire_strain_percent": 0, "partner_principal_strains_percent": [-0.4, -2.4], "wire_thickness_A": 15.5, "partner_thickness_A": 9.3, "wire_atoms_in_a_full_layer": 12, "wire_atoms_added_at_the_interface": 0, "wires_outer_layers": [{"atoms": 12, "spacing_from_the_partners_first_layer_A": 2.26}], "pairs_across_the_interface": {"Rh-Ta": {"shortest_A": 2.46, "within_3.74_A": {"pairs_per_nm2": 56.0, "mean_A": 2.99}}}, "work_of_separation_J_m2": 5.4, "work_of_parting_one_layer_within_the_wire_J_m2": 3.47, "found_by": "learned potentials' searches over translations and the number of the wire's atoms, with the lowest forms relaxed in r²SCAN. The orientation and termination were chosen, and the interface was kept sharp."}, "in_the_perfect_crystal": [{"form": "in place of Rh", "r²SCAN": {"site_without_the_guest": {"neighbours": "12 Rh at a mean 2.69 Å", "Voronoi_volume_A3": 13.7}, "guest_off_that_site_A": 0.58, "guest_to_neighbours_A": {"Rh": [2.33, 2.33, 2.34, 2.34, 2.76, 2.76, 2.77, 2.77]}, "guest_Voronoi_volume_A3": 13.6, "largest_move_of_the_host_A": 0.03, "guest_Bader_charge_e": -0.33}}, {"form": "interstitial", "r²SCAN": {"nearest_site_of_the_clean_cell_A": 1.9, "guest_to_neighbours_A": {"Rh": [2.13, 2.13, 2.13, 2.13, 2.13, 2.13]}, "guest_Voronoi_volume_A3": 9.7, "largest_move_of_the_host_A": 0.23, "guest_Bader_charge_e": -0.2, "above_the_lowest_eV": 0.86}}], "at_the_interface": [{"form": "in place of Rh, 1.2 Å from the plane", "such_places_per_nm2": 2.67, "r²SCAN": {"site_without_the_guest": {"neighbours": "1 Ta at a mean 2.46 Å and 9 Rh at a mean 2.68 Å", "Voronoi_volume_A3": 14.3}, "guest_off_that_site_A": 0.5, "guest_to_neighbours_A": {"Rh": [2.28, 2.31, 2.32, 2.37, 2.54, 2.75], "Ta": [2.46]}, "guest_Voronoi_volume_A3": 12.7, "largest_move_of_the_host_A": 0.44, "guest_Bader_charge_e": -0.55, "segregation_energy_eV": -0.98}}, {"form": "in place of Rh, 1.2 Å from the plane", "such_places_per_nm2": 2.67, "r²SCAN": {"site_without_the_guest": {"neighbours": "2 Ta at a mean 2.75 Å and 9 Rh at a mean 2.69 Å", "Voronoi_volume_A3": 14.3}, "guest_off_that_site_A": 0.56, "guest_to_neighbours_A": {"Rh": [2.28, 2.3, 2.41, 2.45, 2.46, 2.79, 2.8, 2.81], "Ta": [2.46]}, "guest_Voronoi_volume_A3": 12.4, "largest_move_of_the_host_A": 0.55, "guest_Bader_charge_e": -0.54, "segregation_energy_eV": -0.8}}, {"form": "in place of Rh, 1.6 Å from the plane (the roomiest site)", "such_places_per_nm2": 2.67, "r²SCAN": {"site_without_the_guest": {"neighbours": "1 Ta at a mean 2.47 Å and 9 Rh at a mean 2.72 Å", "Voronoi_volume_A3": 14.6}, "guest_off_that_site_A": 0.66, "guest_to_neighbours_A": {"Rh": [2.27, 2.29, 2.4, 2.47, 2.47, 2.66], "Ta": [2.46]}, "guest_Voronoi_volume_A3": 12.7, "largest_move_of_the_host_A": 0.54, "guest_Bader_charge_e": -0.54, "segregation_energy_eV": -0.62}}, {"form": "in place of Rh, 1.1 Å from the plane", "such_places_per_nm2": 2.67, "r²SCAN": {"site_without_the_guest": {"neighbours": "3 Ta at a mean 2.88 Å and 9 Rh at a mean 2.71 Å", "Voronoi_volume_A3": 14.5}, "guest_off_that_site_A": 0.47, "guest_to_neighbours_A": {"Rh": [2.31, 2.32, 2.32, 2.35, 2.76, 2.77, 2.78], "Ta": [2.5]}, "guest_Voronoi_volume_A3": 13.1, "largest_move_of_the_host_A": 0.47, "guest_Bader_charge_e": -0.54, "segregation_energy_eV": -0.45}}, {"form": "in place of Rh, 1.1 Å from the plane", "such_places_per_nm2": 2.67, "r²SCAN": {"site_without_the_guest": {"neighbours": "9 Rh at a mean 2.70 Å and 3 Ta at a mean 2.81 Å", "Voronoi_volume_A3": 14.2}, "guest_off_that_site_A": 0.44, "guest_to_neighbours_A": {"Rh": [2.34, 2.34, 2.39, 2.39, 2.47, 2.54, 2.8], "Ta": [2.79, 3.36, 3.4]}, "guest_Voronoi_volume_A3": 13.1, "largest_move_of_the_host_A": 0.46, "guest_Bader_charge_e": -0.5, "segregation_energy_eV": -0.41}}, {"form": "in place of Rh, 2.9 Å from the plane (the tightest site)", "such_places_per_nm2": 2.67, "r²SCAN": {"site_without_the_guest": {"neighbours": "12 Rh at a mean 2.69 Å", "Voronoi_volume_A3": 13.8}, "guest_off_that_site_A": 0.68, "guest_to_neighbours_A": {"Rh": [2.29, 2.35, 2.39, 2.41, 2.57, 2.58]}, "guest_Voronoi_volume_A3": 13.7, "largest_move_of_the_host_A": 0.2, "guest_Bader_charge_e": -0.38, "segregation_energy_eV": -0.29}}], "lowest_form": {"segregation_energy_eV": {"r²SCAN": -0.98, "PBEsol": -1.07, "RPBE": -0.88}, "agreement": "The methods agree on the sign. In r²SCAN, PBEsol and RPBE the interface binds the guest. They span 0.19 eV, or 18% of the largest."}, "cohesion": {"method": "The cell is parted between its two materials by 13 Å of vacuum, with a dipole correction, and relaxed. The change in the work of separation is the guest's energy on the faces less that in its lowest form at the interface (Rice and Wang's measure), so a positive one strengthens it and a negative one embrittles it. This is ideal brittle parting, with no plasticity, and it matters only as far as the guest gathers there. r²SCAN relaxed 4 of the potential's forms on the faces. The two materials stay joined at the cell's second interface.", "lab_check": "This sort missed its lab check, of the sign of a guest's effect on adhesion. With the guest in the lowest form that counted on either face, r²SCAN (in some cases r²SCAN+rVV10) had the right sign in 12 of 13 cases where it lowers a measured adhesion, and in 6 of 11 where it raises one (3 of 11 before we found values on oxides' faces unsound, and stopped counting them). With the guest kept on the wire's face those were 9 of 13 and 9 of 11. Most of the measurements are loose, and a bare face can be far more reactive than a real one.", "doubts": ["Some of these results are doubtful; see the notes after them."], "with_the_guest_on_the_face_of_the_wire": {"form": "added, 1.7 Å beyond the outermost plane of the face of Rh", "r²SCAN": {"guest_to_neighbours_A": {"Rh": [2.25, 2.25, 2.25]}, "largest_move_of_the_host_A": 0.11, "guest_Bader_charge_e": -0.3, "change_in_work_function_eV": 0.06, "segregation_energy_eV": -3.49}, "change_in_work_of_separation_eV_per_guest": {"r²SCAN": -2.51, "PBEsol": -2.38, "RPBE": -2.42}}, "with_the_guest_on_the_face_of_the_other_material": {"form": "added, 1.7 Å beyond the outermost plane of the face of Ta", "r²SCAN": {"guest_to_neighbours_A": {"Ta": [2.42, 2.42, 2.8, 2.8]}, "largest_move_of_the_host_A": 0.12, "guest_Bader_charge_e": -1.09, "change_in_work_function_eV": 0.01}}, "notes_on_the_results": {"doubts": ["In r²SCAN, on the faces, the cell without the guest is magnetic, which may be an artefact.", "The clean Rh parts more easily within itself, so this isn't where the joint would break, and its own atoms may also gain by staying on the other face."]}}, "structure": {"about": "The lowest form at the interface, relaxed in r²SCAN, in Å, from the guest outwards. The interface is normal to z.", "cell": [[-4.031, 6.982, 0.0], [-6.718, -6.982, 0.0], [-1.686, 0.512, 24.852]], "atoms": "S 0.00 0.00 0.00; Rh -0.41 -1.29 -1.83; Rh 0.94 1.11 -1.80; Rh 1.03 -2.03 0.47; Rh 2.28 0.40 0.50; Ta -0.60 0.65 2.29; Rh -1.68 -1.80 0.63; Rh -1.77 1.07 -1.81; Rh 0.85 2.71 0.57; Rh -1.81 2.59 0.40; Rh -3.13 0.42 0.43; Rh 2.32 -1.26 -1.83; Ta -0.05 -2.15 2.76; Ta 2.39 -0.79 2.72; Rh -3.09 -1.24 -1.80; Rh -0.44 3.41 -1.79; Ta 1.88 2.08 2.74; Rh 0.92 -3.60 -1.80; Ta -3.04 -0.73 2.72; Rh 0.96 -0.50 -4.01; Rh 3.65 1.06 -1.82; Rh -0.50 -4.27 0.55; Rh -1.78 -3.57 -1.79; Rh -1.73 -0.51 -4.00; Rh -0.39 1.82 -4.00; Rh 3.56 2.59 0.44; Rh 2.28 3.40 -1.77; Ta -1.06 3.42 2.68; Ta -3.47 2.06 2.72; Rh -0.40 -2.84 -4.00; Rh 2.30 1.82 -4.00; Rh 5.00 0.25 0.33; Ta -2.46 -3.45 2.70; Rh -0.39 4.99 0.51; Ta 0.86 0.01 4.99; Rh -3.09 1.82 -4.01; Rh 2.29 -2.83 -3.99; Rh 3.64 -0.51 -4.00; Ta -1.54 -1.40 5.07; Ta 4.74 0.79 2.70; Rh 2.40 4.95 0.47; Ta -2.02 1.39 5.00; Ta 1.24 4.94 2.71; Rh -3.09 -2.83 -3.99; Ta 0.37 2.82 5.08; Rh 0.95 4.14 -3.99; Ta 1.44 -2.79 5.06; Rh -4.42 -0.50 -4.00; Rh 0.96 5.69 -1.81; Rh -0.42 -5.89 -1.81; Rh -0.39 0.25 -6.19; Ta 3.30 1.42 5.08; Rh 0.96 -2.08 -6.18; Rh 2.30 0.26 -6.19; Ta -0.98 -4.17 5.10; Rh -1.74 -5.15 -4.00; Rh -1.73 -2.08 -6.19; Ta -4.50 0.03 5.06; Rh 0.96 2.58 -6.19; Rh -3.07 0.25 -6.19; Rh -1.73 2.58 -6.19; Ta -3.97 -2.76 5.06; Ta -0.58 0.75 7.41; Rh 3.64 -2.08 -6.18; Ta -0.19 5.60 5.08; Rh -0.38 -4.41 -6.20; Rh 3.65 2.59 -6.19; Ta -0.07 -2.04 7.40; Ta 2.35 -0.65 7.40; Ta 1.82 2.15 7.41; Rh 4.99 0.25 -6.18; Ta -3.02 -0.64 7.41; Rh 2.30 4.90 -6.18; Ta -1.12 3.53 7.41; Rh -0.38 -1.32 -8.38; Rh 0.96 1.01 -8.38; Ta -3.54 2.16 7.42; Ta -2.47 -3.44 7.43; Rh -1.73 1.01 -8.38; Rh 2.31 -1.32 -8.37; Ta 1.27 4.96 7.41; Rh -3.07 -1.32 -8.38; Rh -0.37 3.34 -8.38; Rh 0.97 -3.63 -8.38; Rh 3.64 1.01 -8.38; Rh -1.72 -3.64 -8.38; Rh 2.31 3.35 -8.38; Ta 0.91 0.03 9.79; Ta -1.93 -6.22 7.43; Ta -1.61 -1.27 9.75; Ta -2.07 1.55 9.78; Rh 0.96 5.67 -8.38; Ta 0.39 2.86 9.79; Ta 1.40 -2.71 9.79; Rh -0.39 -5.97 -8.38; Ta 3.31 1.55 9.78; Rh 0.98 -0.57 -10.56; Ta -0.96 -4.12 9.79; Rh -1.74 -0.54 -10.55; Rh -0.38 1.75 -10.57; Ta -4.47 0.03 9.79; Ta -3.98 -2.71 9.79; Rh 2.29 1.80 -10.55; Rh -0.36 -2.88 -10.59; Rh 3.63 -0.54 -10.55; Rh 2.34 -2.90 -10.57; Ta -0.26 5.71 9.75; Rh -3.04 -2.90 -10.57; Rh 0.98 4.10 -10.59; Rh -4.40 -0.57 -10.56; Rh 0.95 -5.19 -10.55; Rh -1.72 -5.23 -10.57; Rh -0.61 -1.66 11.98; Rh 0.59 0.77 12.11; Rh -2.06 0.62 12.07; Rh 2.03 -1.58 12.02; Rh -0.78 3.06 12.01; Rh 3.31 0.62 12.07; Rh 1.99 2.99 12.01; Rh -3.35 -1.58 12.02; Rh -2.13 -3.92 12.01; Rh -3.39 2.99 12.01; Rh -4.78 0.77 12.11; Rh 0.74 5.33 11.98"}, "run_times": ["relaxations with the learned potential PET-MAD, which propose the guest's sites, 3 runs (108 to 124 atoms): 82 to 413 s each on 16 vCPUs (AMD EPYC).", "r²SCAN relaxation, 21 runs (108 to 125 atoms): 100 to 1,898 s each on 8 vCPUs (AMD EPYC, Intel Xeon).", "r²SCAN single point, with a search for lower electronic states, in the DFT code, 3 runs (108 to 124 atoms): 33 to 113 s each on one H200.", "r²SCAN single point, with a search for lower electronic states, in the DFT code (108 atoms): 38 s on one H100.", "PBEsol stresses of the perfect crystal, for its lattice, in the DFT code (1 atoms): 6 s on 16 vCPUs (AMD EPYC).", "PBEsol single point, with a search for lower electronic states, in the DFT code, 2 runs (108 atoms): 144 to 395 s each on 8 vCPUs (AMD EPYC).", "RPBE stresses of the perfect crystal, for its lattice, in the DFT code (1 atoms): 5 s on 16 vCPUs (AMD EPYC).", "RPBE single point, with a search for lower electronic states, in the DFT code, 2 runs (108 atoms): 247 to 441 s each on 8 vCPUs (AMD EPYC).", "r²SCAN single point, with a search for lower electronic states, in the DFT code, 7 runs (124 atoms): 787 to 2,758 s each on 16 vCPUs (AMD EPYC, Intel Xeon).", "PBEsol single point, with a search for lower electronic states, in the DFT code, 2 runs (124 atoms): 470 to 557 s each on 16 vCPUs (AMD EPYC, Intel Xeon).", "RPBE single point, with a search for lower electronic states, in the DFT code, 2 runs (124 atoms): 485 to 500 s each on 16 vCPUs (Intel Xeon).", "r²SCAN relaxation, in which at least one calculation stopped for want of memory, 6 runs: 606 to 3,872 s each on 8 vCPUs (AMD EPYC, Intel Xeon).", "r²SCAN relaxation (124 atoms): 17 s on one H200.", "r²SCAN relaxation, 5 runs (124 to 125 atoms): 309 to 1,164 s each on 16 vCPUs (AMD EPYC 9R45, Intel Xeon).", "r²SCAN single point, with a search for lower electronic states, in the DFT code, 3 runs (124 to 125 atoms): 1,943 to 5,834 s each on 32 vCPUs (Intel Xeon).", "PBEsol single point, with a search for lower electronic states, in the DFT code, 4 runs (124 to 125 atoms): 37 to 39 s each on one H100.", "RPBE single point, with a search for lower electronic states, in the DFT code, 4 runs (124 to 125 atoms): 42 to 47 s each on one H100."]}